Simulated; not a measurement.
{"material": "amorphous In₅₀Ga₂₆Zn₁₅Sn₉ oxide", "family": "amorphous oxide semiconductors", "design": {"base": "In", "second": "Ga", "second_percent": 26, "third": "Zn", "third_percent": 15, "fourth": "Sn", "fourth_percent": 9}, "nominal_atomic_percent": {"Ga": 10.53, "In": 20.24, "O": 59.51, "Sn": 3.64, "Zn": 6.07}, "method": "The learned potential PET-MAD-S 1.6 cooled 6 melts of about 100 atoms (starting temperature 3100 to 3600 K) at 69 to 79 K/ps, with its pressure corrected to DFT's, to 45% of their starting temperature, and then to 300 K in a few ps. r²SCAN+rVV10 then relaxed each glass's atoms and volume at 0 K. Springs kept the hot anions from pairing. So fast a quench leaves more disorder than a real glass has, and the composition may really crystallise or unmix. VASP then calculated the cells in r²SCAN+rVV10 at one k-point, without spin. A cell counts as relaxed if no force is over 0.15 eV/Å. A learned potential proposes how the ions follow a strain or a field, and directions in which it slides are pinned. That can leave one cell's modulus a fifth too high. The moduli are Voigt's averages, an upper bound. Neighbours are counted within 1.32 times the cation's usual distance to its three nearest anions, and their means are over the cations. The mean bond length averages each kind of bond's median. The formation energy is from the elements' crystals and molecules, whose runs had their own cutoff and k-meshes, with no correction. The electrons' responses are plain r²SCAN's. ε∞ is from our DFT code, by perturbation theory on a 3×3×3 mesh, with the cells as VASP had relaxed them. The ions' part of κ is VASP's, with Born charges from a finite field at one k-point. The spectrum is VASP's, of independent electrons on a 3×3×3 mesh, with the empty bands raised by HSE06's shift. Tauc's line is fitted where α is 30,000 to 200,000 per cm, and no gap is given where it ends well below the cells' lowest transitions. The index is at 633 nm, from our DFT code's ε∞, with that spectrum's dispersion.", "check_against_measurements": {"summary": "Against measurements on dense films and bulk glasses of oxides and oxynitrides, this method's mean error, and its root-mean-square error in a change, were: density 1% low and 5% (45 cases); Young's modulus 18% low and 21% (29 cases); index 1% high and 3% (34 cases); dielectric constant κ 3% low and 37% (76 cases); Tauc gap 13% low and 23% (31 cases, and 1 with no value). Over amorphous materials of all sorts, they were 1% high and 2% for 50 bond lengths, and 1% high and 13% for 53 coordination numbers. No formation energy or thermal conductivity was compared. Those cases had ε∞ from VASP's finite field at one k-point, so the index and κ with our DFT code's ε∞ haven't been compared with measurements.", "properties": {"density": {"bar": "met", "least_change_taken_as_resolved": "12%"}, "Young's modulus": {"bar": "missed, with an error in a change of 21% (23% among films), against a bar of 11% and 64% for predicting no change", "least_change_taken_as_resolved": "26%"}, "refractive index": {"bar": "missed, with an error in a change of 4.1% among films, against a bar of 3.5% and 19% for predicting no change", "least_change_taken_as_resolved": "7%"}, "dielectric constant κ": {"bar": "missed, with an error in a change of 37% (45% among films), against a bar of 15% and 90% for predicting no change", "least_change_taken_as_resolved": "57%"}, "mean bond length": {"bar": "missed, with an error in a change of 2.7% among films, against a bar of 2% and 22% for predicting no change", "least_change_taken_as_resolved": "4%"}, "mean coordination number": {"bar": "missed, with an error in a change of 13% (15% among films), against a bar of 10% and 69% for predicting no change", "least_change_taken_as_resolved": "17%"}}}, "density_g_per_cm3": {"mean": 6.37, "standard_error": 0.05, "cells": 6}, "youngs_modulus_gpa": {"mean": 111.214, "standard_error": 4.86, "cells": 6}, "refractive_index": {"mean": 2.127, "standard_error": 0.013, "cells": 4}, "static_dielectric_constant": {"mean": 15.785, "standard_error": 0.985, "cells": 4}, "mean_coordination": {"mean": 5.231, "standard_error": 0.043, "cells": 6}, "mean_bond_length_angstrom": {"mean": 2.067, "standard_error": 0.004, "cells": 6}, "formation_energy_ev_per_atom": {"mean": -1.818, "standard_error": 0.008, "cells": 6}, "reuss_lower_bound_on_youngs_modulus_gpa": 102.803, "neighbours": {"Ga": {"O": {"number": 4.571, "median_distance_angstrom": 1.893}}, "In": {"O": {"number": 5.686, "median_distance_angstrom": 2.155}}, "O": {"Ga": {"number": 0.809, "median_distance_angstrom": 1.893}, "In": {"number": 1.933, "median_distance_angstrom": 2.155}, "Sn": {"number": 0.36, "median_distance_angstrom": 2.064}, "Zn": {"number": 0.455, "median_distance_angstrom": 1.999}}, "Sn": {"O": {"number": 5.818, "median_distance_angstrom": 2.064}}, "Zn": {"O": {"number": 4.5, "median_distance_angstrom": 1.999}}}, "notes_on_the_results": {"remarks": ["HSE06's highest filled and lowest empty levels at Γ, which may be a defect's, lie 2.30, 2.46, 2.12, 2.32 eV apart in the cells. It puts the six levels on each side of the gap 1.15 eV further apart, on average, than r²SCAN does.", "No Tauc gap is given, since the fitted line ends below the cells' lowest transitions.", "The cells' own indices are 2.147, 2.094, 2.146, 2.120, and those cells' mean density is 6.350 g/cm³."]}, "run_times": ["r²SCAN response to a field in our DFT code, 4 runs (99 to 101 atoms): 27 to 30 s each on one H100."]}